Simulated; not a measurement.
{"formula": "LiCl2", "space_group": "P-1", "property": "Bader charges", "method": {"name": "r²SCAN+rVV10, with Bader's analysis of the density", "program": "our DFT code", "known_error": "In our tests on over 100 crystals, our DFT code's and VASP's mean charges of an element differed by 0.01 e in the median, and by about 0.3 e at most, in perchlorates, where our DFT code's match a calculation with all the electrons."}, "notes": ["Sites are numbered by element in the order of the structure's list, and are given only where an element's atoms differ by 0.05 e or more.", "A Bader charge is not an oxidation state: in a salt it's usually smaller, and in an alloy it also counts how the atoms share the space.", "Our own script averages the atoms' charges, and gives any maximum of the density on a bond between two like atoms of a non-metal or metalloid to those atoms.", "The remaining notes are on the crystal's structure and ground state.", "The gap of a halide in r²SCAN+rVV10 is typically 25 to 35% too narrow, by our tests."], "caution": "The crystal's structure or ground state is in some doubt; see the notes after the results.", "values": {"mean_charges_e": {"Li": 0.91, "Cl": -0.45}, "charges_of_unlike_sites_e": {"Cl1": -0.07, "Cl2": -0.84}, "mean_basin_volumes_Å3": {"Li": 3.6, "Cl": 29.3}}, "structure": {"cell": {"a": 3.802, "b": 3.828, "c": 9.167, "alpha": 97.07, "beta": 101.19, "gamma": 104.68}, "sites": [["Li", "2i", 0.1012, 0.2562, 0.3652], ["Cl", "2i", 0.095, 0.1125, 0.9149], ["Cl", "2i", 0.3031, 0.3586, 0.6465]], "relaxed_in": "r²SCAN+rVV10", "starting_structure": "a calculated one from the Alexandria database"}, "ground_state": {"method": "r²SCAN+rVV10", "program": "our DFT code", "energy_above_hull_meV_per_atom": 37, "magnetic_order": "none"}, "notes_on_the_results": {"notes": ["The remaining notes are on the crystal's structure and ground state.", "The crystal's relaxation moved far from the starting structure.", "The crystal's strongest bonds, judged by their lengths, formed layers before its relaxation, and now form a three-dimensional network."]}, "run_times": {"this_property": ["Our DFT code, r²SCAN+rVV10 single point with Bader charges (6 atoms, 320 k-points): 3 s on 16 vCPUs (AMD EPYC)."]}}